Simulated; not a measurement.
{"formula": "V3Au", "space_group": "Pm-3n", "property": "electron–phonon coupling and superconductivity", "method": {"name": "An attempt at harmonic phonons and their coupling to the electrons by linear response in r²SCAN, without spin–orbit coupling, and then at the isotropic Eliashberg equations, with an assumed μ* of 0.13, the conventional value (arXiv:cond-mat/9604124), which we take at the phonons' root mean square energy", "program": "dft", "known_error": "In our tests on 39 superconductors it gave 0.3 to 5.5 times the measured transition temperature, and typically 1.3 times, on 20 its λ was typically 1.5 times the value inferred from experiment, and a few metals that hardly superconduct, or don't, got transitions of up to 12 K."}, "notes": ["In our test, V and two compounds of Ni got three to five times their measured transitions, and other crystals that are rich in V, Cr or Ni may too.", "The remaining notes are on the crystal's structure and ground state.", "r²SCAN can give a metal moments that are too large, or that the real one lacks, and can choose the wrong order."], "caution": "Some of these results are doubtful; see the notes after them.", "structure": {"cell": {"a": 4.884}, "sites": [["V", "6c", 0.25, 0, 0.5], ["Au", "2a", 0, 0, 0]], "relaxed_in": "r²SCAN", "starting_structure": "a calculated one from the Materials Project"}, "values": {"electron_phonon_coupling_lambda": null, "superconducting_temperature_K": null}, "ground_state": {"method": "r²SCAN", "program": "dft", "energy_above_hull_meV_per_atom": 0, "magnetic_order": "antiferromagnetic"}, "notes_on_the_results": {"notes": ["No value is given. The ground state has moments, which a run in PBEsol didn't keep, and this calculation is of the crystal without them.", "The run's numbers follow all the same. They may be far off.", "The DFT code relaxed the crystal again in r²SCAN, where its volume is 2.7% smaller. Linear response gave its harmonic phonons and their coupling to the electrons, on a mesh that stands for a supercell 15 Å wide. The electrons' smearing of 0.4 eV, with which the phonons were calculated, can hide a weak charge-density wave. For the sums over the Fermi surface, the phonons and their coupling were interpolated onto a much denser mesh.", "Coupling: λ = 1.95, with 2.19 states per eV per atom at r²SCAN's Fermi level. The density of states is averaged over much less than 0.1 eV, and a mean over that range differs from it. The phonons that couple have a logarithmic mean of 16.5 meV and a root mean square of 20.6 meV, so λ⟨ω²⟩ = 825 meV². That product goes inversely as the mass of the atoms that move, so it weighs light atoms most, and compares the strength of scattering only between crystals of like masses. The highest phonon is 33.7 meV.", "Phonons under 21.1 meV give half of λ. By wavevector, the 46% of the zone that couples most strongly gives half. The three lowest of the 24 branches give 27%. By the atoms that move, V gives 1.35 and Au gives 0.60.", "Transition: the isotropic Eliashberg equations give 29.7 K with an assumed repulsion of μ* = 0.13 at the phonons' root mean square energy, 33.1 K with 0.10 and 26.5 K with 0.16. McMillan's formula gives 25.2 K, and Allen and Dynes's 29.4 K.", "The anisotropic equations, which let the gap vary over the Fermi surface as it can in a clean crystal, and follow the density of states away from the Fermi level, give 32.2 K. At a quarter of that temperature, the middle 90% of the states at the Fermi level have gaps of 5.62 to 7.92 meV, a spread of 34% of their mean.", "The coupling makes the electrons 1 + λ = 2.95 times as heavy, and with that their heat capacity over the temperature is γ = 60.93 mJ/(mol K²) per formula unit. The bands alone give a plasma energy of E = 3.2 eV and a Fermi speed of v = 0.16 × 10⁶ m/s, in the mean over directions. Without defects, the London penetration depth is then ħc√(1 + λ)/E = 104 nm. Mitrović's fit gives a superconducting gap of Δ = 6.1 meV for the isotropic transition, and so a coherence length of ħv/(πΔ(1 + λ)) = 1.88 nm.", "With an eighth of the points on the mesh for the Fermi surface, λ comes out within 1%, and the transition 0.1 K lower. The full mesh's density of states is within 3% of the converged one. The phonons' own mesh wasn't refined. The phonons were calculated directly at none of the wavevectors that would double the primitive cell, so an instability there could be missed.", "Its λ is over 1.3, and one so large is often overstated. In our test, three compounds with one got about two to four times the λ that measurements give. The Fermi level lies on a narrow peak, where the density of states is 48% above its mean over about 0.2 eV either way. The smeared phonons don't feel that peak, and scattering would wash it out, so λ may be too high. Spin fluctuations are left out, and if they are strong here they would lower the transition, or remove it. Spin–orbit coupling is left out, which may matter with Au.", "The remaining notes are on the crystal's structure and ground state.", "In its magnetic order, a distortion strains the crystal by up to 0.6%, which is averaged out in the structure that is given."]}, "run_times": {"this_property": ["r²SCAN single point, 2 runs (8 atoms): 4 s (5×5×5 k-mesh) and 10 s (864 k-points) on 4 vCPUs (Intel Xeon).", "r²SCAN relaxation (8 atoms, 500 k-points, 5 steps): 21 s on 4 vCPUs (Intel Xeon).", "r²SCAN DFPT electron–phonon coupling with its ground state, Boltzmann resistivity and Eliashberg equations (8 atoms, 6×6×6 k-mesh, 3×3×3 q-mesh, 18×18×18 fine k- and q-mesh): 6.0 min on 60 vCPUs (Intel Xeon).", "Together these used 6.1 vCPU-hours."]}}